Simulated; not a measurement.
{"formula": "AlN", "space_group": "Fm-3m", "property": "point defect", "of": {"defect": "N vacancy"}, "method": {"name": "HSE06 supercell at one k-point, with the atoms held where r²SCAN left them after a search in PBEsol, and corrected for its size", "program": "VASP 6.6.1, with our DFT code for the band gap and the permittivities, and pydefect 0.10.1 for the correction", "known_error": "Seven anion vacancies' levels were 0.5 eV from measured ones on average."}, "notes": ["The remaining notes are on the crystal's structure and ground state.", "A real form can lie above another if it is made at high pressure or temperature. DFT can also misrank two forms, as r²SCAN puts rutile above anatase, and hcp Co above bcc.", "The gap in r²SCAN is typically 20 to 30% too narrow, by our tests."], "caution": "Some of these results are doubtful; see the notes after them.", "structure": {"cell": {"a": 4.038}, "sites": [["Al", "4a", 0, 0, 0], ["N", "4b", 0.5, 0.5, 0.5]], "relaxed_in": "r²SCAN", "starting_structure": "a calculated one from the Materials Project"}, "values": {"host_band_gap_eV": 6.06, "stable_charges": null, "transition_levels": [{"charges": "+3/+2", "above_valence_band_eV": 0.71, "below_conduction_band_eV": 5.35}, {"charges": "+2/+1", "above_valence_band_eV": 1.16, "below_conduction_band_eV": 4.9}, {"charges": "+1/0", "above_valence_band_eV": 4.76, "below_conduction_band_eV": 1.3}, {"charges": "0/-1", "above_valence_band_eV": 4.9, "below_conduction_band_eV": 1.16}, {"charges": "-1/-2", "above_valence_band_eV": null, "below_conduction_band_eV": null}, {"charges": "-2/-3", "above_valence_band_eV": null, "below_conduction_band_eV": null}]}, "ground_state": {"method": "r²SCAN", "program": "our DFT code", "energy_above_hull_meV_per_atom": 169, "magnetic_order": "none"}, "notes_on_the_results": {"notes": ["Charges from +3 to −3 were calculated, in a supercell of 78 atoms whose images lie 9.5 Å apart. There, at one mean-value k-point, away from Γ, VASP relaxed 17 defect structures with PBEsol, and then, with r²SCAN, the best at each charge that the defect held. A relaxation stops, often at its first step in the second functional, once it is predicted to gain under 4 meV more in the first or 8 meV in the second, and that gain is counted. One that runs out of steps may have up to 50 meV left. The size correction (after Kumagai and Oba) uses a static permittivity of 17.9.", "VASP then ran HSE06 on seven of the defect's structures and on the perfect cell, with the atoms held. Those are the states that were stable in r²SCAN or might become so, and the hybrid hasn't tested any other charge. The valence-band top is the perfect cell's highest level, moved by r²SCAN's step from its k-point to the true top, and the gap of 6.1 eV is HSE06's by our DFT code.", "The study in r²SCAN has these doubts. A separate search, for the crystal's doping limits, found this defect lower, with a formation energy at the valence-band top of 25.28 eV at a charge of −4. So which charges are stable isn't settled, nor is any level or energy that this undercuts. The hybrid ran only on its structures, so a level beside a charge of −2, −3 and −4 isn't settled here either.", "As the Fermi level rises through the gap, the defect's charge seems to go from +3 to +2, then +1, then 0, then −1, then −2, then −3. (+3/+2) lies 0.71 eV above the valence-band top and 5.35 eV below the conduction-band bottom. (+2/+1) lies 1.16 eV above the valence-band top and 4.90 eV below the conduction-band bottom. (+1/0) lies 4.76 eV above the valence-band top and 1.30 eV below the conduction-band bottom. (0/−1) lies 4.90 eV above the valence-band top and 1.16 eV below the conduction-band bottom. (−1/−2) isn't settled, and came out 5.33 eV above the valence-band top and 0.73 eV below the conduction-band bottom. (−2/−3) isn't settled, and came out 5.33 eV above the valence-band top and 0.73 eV below the conduction-band bottom.", "Counting from the valence-band top, the study from r²SCAN's energies, in the same gap, has (+3/+2) at 0.74 eV; (+2/+1) at 1.32 eV; (+1/0) at 4.80 eV; (0/−2) at 5.14 eV; (−2/−3) at 5.83 eV. Not all of that study's levels are settled.", "At a charge of +3, its 6 nearest Al (at first 2.02 Å away) move about 0.2 Å outwards. At a charge of +2, with one unpaired electron, its 6 nearest Al (at first 2.02 Å away) move about 0.15 Å outwards. At a charge of +1, its 6 nearest Al (at first 2.02 Å away) move about 0.05 Å outwards. At a charge of 0, with one unpaired electron, its 6 nearest Al (at first 2.02 Å away) move by under 0.05 Å on average. At a charge of −1, its 6 nearest Al (at first 2.02 Å away) move about 0.05 Å inwards.", "The charge 0 is stable by only 0.07 eV, which is within this method's error, so it may not be stable at all. HSE06 often makes so wide a gap too narrow, by a few tenths of an eV or, in the widest, by over 2 eV, so levels may lie further from one edge or both than is given, and one just inside the true gap may be missed.", "The remaining notes are on the crystal's structure and ground state.", "The crystal lies 169 meV per atom above another structure of this formula, a measured one (COD 9008860) in space group P6_3mc."]}, "run_times": {"this_property": ["Our DFT code, r²SCAN single point (2 atoms, 8×8×8 k-mesh): 4 s on 4 vCPUs (Intel Xeon).", "Our DFT code, HSE06 single point with band energies (2 atoms, 7×7×7 k-mesh, bands at 1 k-point): 4 s on 16 vCPUs (AMD EPYC).", "Our DFT code, r²SCAN single point with band energies (2 atoms, 10×10×10 k-mesh, bands at 4 k-points): 2 s on 4 vCPUs (AMD EPYC).", "Our DFT code, r²SCAN DFPT Γ-point phonons, permittivity and Born charges with their ground state (2 atoms, 8×8×8 k-mesh, further k-points of its own for the field's response): 5 s on 4 vCPUs (AMD EPYC).", "pydefect, finite-size charge corrections, 27 runs: 2 to 4 s each on 4 vCPUs, summing to 71 s.", "Its runs, timed or not, include those on the perfect crystal, and the semilocal search for the defect's structures."]}}